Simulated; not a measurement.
{"series": "on amorphous SiO₂ with 4.1 OH per nm²: first ZnL₂ binds at O–H and loses L as HL; and in this step the grafted group loses L as HL to another O–H", "what_changes": "the ligand L", "about": "These values are gathered from the members' own records, and the series may have further members that aren't given here. A pair of members is compared in the methods that have both. The methods disagree on it if two put it in opposite orders, each by more than any stated margin, and it's otherwise too close to tell if one is within that margin. Signs are counted likewise. A percentage is null where the mean size is within the margin. Agreement between methods doesn't show that they're right.", "quantities": [{"quantity": "the barrier from the lowest earlier minimum on the surface to the saddle, in eV", "methods_and_checks": [{"for": ["Cl"], "about": "Plane-wave PAW DFT on slabs in the DFT code, with no zero-point terms. A learned potential proposed the structures, r²SCAN+rVV10 converged them, and any other method is a single point on those. This sort of step missed our check against measurements. Against 4 measured apparent activation energies, of silanes with silica's OH and of water with Al–CH₃, with zero-point terms added, r²SCAN+rVV10 was off by 0.27 eV on average (31% of their mean size), and too low in 2. On the same structures the error was 0.26 eV (30%) in HSE06-D3(BJ), 0.28 eV (33%) in rev-vdW-DF2, 0.48 eV (56%) in RPBE. Of 5 differences over 0.3 eV between those cases, r²SCAN+rVV10 had the right sign in 3, and was off by 0.45 eV (55%) on average. One reference was measured in supercritical CO₂, and one is our slope through two measured rates. No barrier of a metal precursor, or on a nitride, was checked. As a rough test of energies, one molecule's ligand exchanges in r²SCAN+rVV10 released this share of a whole cycle's measured heat, which includes the film's condensation: 72% for Al₂O₃. RPBE has no dispersion term, so can put a state that dispersion binds, as it does a large adsorbed molecule, far too high. The methods' agreement is therefore also counted without it."}, {"for": ["Me"], "about": "Plane-wave PAW DFT on slabs in the DFT code, with no zero-point terms. A learned potential proposed the structures, r²SCAN+rVV10 converged them, and any other method is a single point on those. This sort of step missed our check against measurements. Against 4 measured apparent activation energies, of silanes with silica's OH and of water with Al–CH₃, with zero-point terms added, r²SCAN+rVV10 was off by 0.27 eV on average (31% of their mean size), and too low in 2. On the same structures the error was 0.26 eV (30%) in HSE06-D3(BJ), 0.28 eV (33%) in rev-vdW-DF2, 0.48 eV (56%) in RPBE. Of 5 differences over 0.3 eV between those cases, r²SCAN+rVV10 had the right sign in 3, and was off by 0.45 eV (55%) on average. One reference was measured in supercritical CO₂, and one is our slope through two measured rates. No barrier of a metal precursor, or on a nitride, was checked. As a rough test of energies, one molecule's ligand exchanges in r²SCAN+rVV10 released this share of a whole cycle's measured heat, which includes the film's condensation: 72% for Al₂O₃. RPBE has no dispersion term, so can put a state that dispersion binds, as it does a large adsorbed molecule, far too high. The methods' agreement is therefore also counted without it. A value “on a cluster” is a hybrid's on the slab, corrected to the named method on a cluster that is cut from it, and so isn't independent of that hybrid's."}], "members": [{"member": "Cl", "note": "Its own record lists a doubt. Its step draws two distant sites together, and its energies may be far lower at a closer pair. Its first exchange was kept to paired silanols, and so may be at another site than that exchange's own record has. It lies at whichever site of one amorphous patch its own search chose, so a difference from another member can be that of their sites. Its saddle is very loose, or another motion's.", "r²SCAN+rVV10": 1.56, "HSE06-D3(BJ)": 1.67, "rev-vdW-DF2": 1.55, "RPBE": 1.72, "ωB97M-V": 1.51}, {"member": "Me", "note": "Its own record lists a doubt. Its step draws two distant sites together, and its energies may be far lower at a closer pair. Its first exchange was kept to paired silanols, and so may be at another site than that exchange's own record has. It lies at whichever site of one amorphous patch its own search chose, so a difference from another member can be that of their sites.", "r²SCAN+rVV10": 1.22, "CCSD(T) on a cluster": 1.29, "HSE06-D3(BJ)": 1.27, "rev-vdW-DF2": 1.29, "RPBE": 1.39, "ωB97M-V": 1.37}], "agreement": {"margin": 0.03, "all methods but RPBE and CCSD(T) on a cluster": {"on_each_member's_sign": {"agree": 2, "disagree": 0}, "on_each_pair's_order": {"agree": 1, "disagree": 0}}, "all methods": {"on_each_member's_sign": {"agree": 2, "disagree": 0}, "on_each_pair's_order": {"agree": 1, "disagree": 0}}, "HSE06-D3(BJ) against r²SCAN+rVV10": {"on_each_member's_sign": {"agree": 2, "disagree": 0}, "on_each_pair's_order": {"agree": 1, "disagree": 0}, "mean_difference": 0.08, "mean_absolute_difference_as_percent_of_the_mean_size": 5.8, "mean_absolute_difference_in_changes_between_members_as_percent_of_their_mean_size": 17.6}, "rev-vdW-DF2 against r²SCAN+rVV10": {"on_each_member's_sign": {"agree": 2, "disagree": 0}, "on_each_pair's_order": {"agree": 1, "disagree": 0}, "mean_difference": 0.03, "mean_absolute_difference_as_percent_of_the_mean_size": 2.9, "mean_absolute_difference_in_changes_between_members_as_percent_of_their_mean_size": 23.5}, "ωB97M-V against r²SCAN+rVV10": {"on_each_member's_sign": {"agree": 2, "disagree": 0}, "on_each_pair's_order": {"agree": 1, "disagree": 0}, "mean_difference": 0.05, "mean_absolute_difference_as_percent_of_the_mean_size": 7.2, "mean_absolute_difference_in_changes_between_members_as_percent_of_their_mean_size": 58.8}, "RPBE against r²SCAN+rVV10": {"on_each_member's_sign": {"agree": 2, "disagree": 0}, "on_each_pair's_order": {"agree": 1, "disagree": 0}, "mean_difference": 0.165, "mean_absolute_difference_as_percent_of_the_mean_size": 11.9, "mean_absolute_difference_in_changes_between_members_as_percent_of_their_mean_size": 2.9}}}, {"quantity": "the largest rise on the whole way from the reactants to the products, any desorption included, in eV", "methods_and_checks": [{"for": ["Cl"], "about": "Plane-wave PAW DFT on slabs in the DFT code, with no zero-point terms. A learned potential proposed the structures, r²SCAN+rVV10 converged them, and any other method is a single point on those. This sort of step missed our check against measurements. Against 4 measured apparent activation energies, of silanes with silica's OH and of water with Al–CH₃, with zero-point terms added, r²SCAN+rVV10 was off by 0.27 eV on average (31% of their mean size), and too low in 2. On the same structures the error was 0.26 eV (30%) in HSE06-D3(BJ), 0.28 eV (33%) in rev-vdW-DF2, 0.48 eV (56%) in RPBE. Of 5 differences over 0.3 eV between those cases, r²SCAN+rVV10 had the right sign in 3, and was off by 0.45 eV (55%) on average. One reference was measured in supercritical CO₂, and one is our slope through two measured rates. No barrier of a metal precursor, or on a nitride, was checked. As a rough test of energies, one molecule's ligand exchanges in r²SCAN+rVV10 released this share of a whole cycle's measured heat, which includes the film's condensation: 72% for Al₂O₃. RPBE has no dispersion term, so can put a state that dispersion binds, as it does a large adsorbed molecule, far too high. The methods' agreement is therefore also counted without it."}, {"for": ["Me"], "about": "Plane-wave PAW DFT on slabs in the DFT code, with no zero-point terms. A learned potential proposed the structures, r²SCAN+rVV10 converged them, and any other method is a single point on those. This sort of step missed our check against measurements. Against 4 measured apparent activation energies, of silanes with silica's OH and of water with Al–CH₃, with zero-point terms added, r²SCAN+rVV10 was off by 0.27 eV on average (31% of their mean size), and too low in 2. On the same structures the error was 0.26 eV (30%) in HSE06-D3(BJ), 0.28 eV (33%) in rev-vdW-DF2, 0.48 eV (56%) in RPBE. Of 5 differences over 0.3 eV between those cases, r²SCAN+rVV10 had the right sign in 3, and was off by 0.45 eV (55%) on average. One reference was measured in supercritical CO₂, and one is our slope through two measured rates. No barrier of a metal precursor, or on a nitride, was checked. As a rough test of energies, one molecule's ligand exchanges in r²SCAN+rVV10 released this share of a whole cycle's measured heat, which includes the film's condensation: 72% for Al₂O₃. RPBE has no dispersion term, so can put a state that dispersion binds, as it does a large adsorbed molecule, far too high. The methods' agreement is therefore also counted without it. A value “on a cluster” is a hybrid's on the slab, corrected to the named method on a cluster that is cut from it, and so isn't independent of that hybrid's."}], "members": [{"member": "Cl", "note": "Its own record lists a doubt. Its step draws two distant sites together, and its energies may be far lower at a closer pair. Its first exchange was kept to paired silanols, and so may be at another site than that exchange's own record has. It lies at whichever site of one amorphous patch its own search chose, so a difference from another member can be that of their sites.", "r²SCAN+rVV10": 1.97, "HSE06-D3(BJ)": 2.02, "rev-vdW-DF2": 1.87, "RPBE": 1.75, "ωB97M-V": 1.88}, {"member": "Me", "note": "Its own record lists a doubt. Its step draws two distant sites together, and its energies may be far lower at a closer pair. Its first exchange was kept to paired silanols, and so may be at another site than that exchange's own record has. It lies at whichever site of one amorphous patch its own search chose, so a difference from another member can be that of their sites.", "r²SCAN+rVV10": 1.22, "CCSD(T) on a cluster": 1.29, "HSE06-D3(BJ)": 1.27, "rev-vdW-DF2": 1.29, "RPBE": 1.39, "ωB97M-V": 1.37}], "agreement": {"margin": 0.03, "all methods but RPBE and CCSD(T) on a cluster": {"on_each_member's_sign": {"agree": 2, "disagree": 0}, "on_each_pair's_order": {"agree": 1, "disagree": 0}}, "all methods": {"on_each_member's_sign": {"agree": 2, "disagree": 0}, "on_each_pair's_order": {"agree": 1, "disagree": 0}}, "HSE06-D3(BJ) against r²SCAN+rVV10": {"on_each_member's_sign": {"agree": 2, "disagree": 0}, "on_each_pair's_order": {"agree": 1, "disagree": 0}, "mean_difference": 0.05, "mean_absolute_difference_as_percent_of_the_mean_size": 3.1, "mean_absolute_difference_in_changes_between_members_as_percent_of_their_mean_size": 0.0}, "rev-vdW-DF2 against r²SCAN+rVV10": {"on_each_member's_sign": {"agree": 2, "disagree": 0}, "on_each_pair's_order": {"agree": 1, "disagree": 0}, "mean_difference": -0.015, "mean_absolute_difference_as_percent_of_the_mean_size": 5.3, "mean_absolute_difference_in_changes_between_members_as_percent_of_their_mean_size": 22.7}, "ωB97M-V against r²SCAN+rVV10": {"on_each_member's_sign": {"agree": 2, "disagree": 0}, "on_each_pair's_order": {"agree": 1, "disagree": 0}, "mean_difference": 0.03, "mean_absolute_difference_as_percent_of_the_mean_size": 7.5, "mean_absolute_difference_in_changes_between_members_as_percent_of_their_mean_size": 32.0}, "RPBE against r²SCAN+rVV10": {"on_each_member's_sign": {"agree": 2, "disagree": 0}, "on_each_pair's_order": {"agree": 1, "disagree": 0}, "mean_difference": -0.025, "mean_absolute_difference_as_percent_of_the_mean_size": 12.2, "mean_absolute_difference_in_changes_between_members_as_percent_of_their_mean_size": 52.0}}}, {"quantity": "the reaction energy, in eV", "methods_and_checks": [{"for": ["Cl"], "about": "Plane-wave PAW DFT on slabs in the DFT code, with no zero-point terms. A learned potential proposed the structures, r²SCAN+rVV10 converged them, and any other method is a single point on those. This sort of step missed our check against measurements. Against 4 measured apparent activation energies, of silanes with silica's OH and of water with Al–CH₃, with zero-point terms added, r²SCAN+rVV10 was off by 0.27 eV on average (31% of their mean size), and too low in 2. On the same structures the error was 0.26 eV (30%) in HSE06-D3(BJ), 0.28 eV (33%) in rev-vdW-DF2, 0.48 eV (56%) in RPBE. Of 5 differences over 0.3 eV between those cases, r²SCAN+rVV10 had the right sign in 3, and was off by 0.45 eV (55%) on average. One reference was measured in supercritical CO₂, and one is our slope through two measured rates. No barrier of a metal precursor, or on a nitride, was checked. As a rough test of energies, one molecule's ligand exchanges in r²SCAN+rVV10 released this share of a whole cycle's measured heat, which includes the film's condensation: 72% for Al₂O₃. RPBE has no dispersion term, so can put a state that dispersion binds, as it does a large adsorbed molecule, far too high. The methods' agreement is therefore also counted without it."}, {"for": ["Me"], "about": "Plane-wave PAW DFT on slabs in the DFT code, with no zero-point terms. A learned potential proposed the structures, r²SCAN+rVV10 converged them, and any other method is a single point on those. This sort of step missed our check against measurements. Against 4 measured apparent activation energies, of silanes with silica's OH and of water with Al–CH₃, with zero-point terms added, r²SCAN+rVV10 was off by 0.27 eV on average (31% of their mean size), and too low in 2. On the same structures the error was 0.26 eV (30%) in HSE06-D3(BJ), 0.28 eV (33%) in rev-vdW-DF2, 0.48 eV (56%) in RPBE. Of 5 differences over 0.3 eV between those cases, r²SCAN+rVV10 had the right sign in 3, and was off by 0.45 eV (55%) on average. One reference was measured in supercritical CO₂, and one is our slope through two measured rates. No barrier of a metal precursor, or on a nitride, was checked. As a rough test of energies, one molecule's ligand exchanges in r²SCAN+rVV10 released this share of a whole cycle's measured heat, which includes the film's condensation: 72% for Al₂O₃. RPBE has no dispersion term, so can put a state that dispersion binds, as it does a large adsorbed molecule, far too high. The methods' agreement is therefore also counted without it. A value “on a cluster” is a hybrid's on the slab, corrected to the named method on a cluster that is cut from it, and so isn't independent of that hybrid's."}], "members": [{"member": "Cl", "note": "Its own record lists a doubt. Its step draws two distant sites together, and its energies may be far lower at a closer pair. Its first exchange was kept to paired silanols, and so may be at another site than that exchange's own record has. It lies at whichever site of one amorphous patch its own search chose, so a difference from another member can be that of their sites.", "HSE06-D3(BJ)": 1.89, "rev-vdW-DF2": 1.74, "RPBE": 1.63, "ωB97M-V": 1.75}, {"member": "Me", "note": "Its own record lists a doubt. Its step draws two distant sites together, and its energies may be far lower at a closer pair. In rev-vdW-DF2 and RPBE another of its products lies lower. Its first exchange was kept to paired silanols, and so may be at another site than that exchange's own record has. It lies at whichever site of one amorphous patch its own search chose, so a difference from another member can be that of their sites.", "r²SCAN+rVV10": 0.02, "HSE06-D3(BJ)": 0.14, "rev-vdW-DF2": 0.17, "RPBE": -0.01, "ωB97M-V": 0.04}]}]}